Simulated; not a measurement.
{"material": "amorphous Si₇₄Al₁₅Ti₁₁ oxide", "family": "silicate glasses and oxynitrides", "design": {"base": "Si", "second": "Al", "second_percent": 15, "third": "Ti", "third_percent": 11, "fourth": null, "fourth_percent": 0, "nitrogen": 0}, "nominal_atomic_percent": {"Al": 5.13, "O": 65.81, "Si": 25.3, "Ti": 3.76}, "method": "One cell of this glass, which learned potentials quenched from the melt and DFT then relaxed. One cell's values scatter about the glass's. Springs kept the hot anions from pairing. So fast a quench leaves more disorder than a real glass has, and the composition may really crystallise or unmix. VASP then calculated the cells in r²SCAN+rVV10 at one k-point, without spin. A cell counts as relaxed if no force is over 0.15 eV/Å. A learned potential proposes how the ions follow a strain or a field, and directions in which it slides are pinned. That can leave one cell's modulus a fifth too high. The moduli are Voigt's averages, an upper bound. Neighbours are counted within 1.32 times the cation's usual distance to its three nearest anions, and their means are over the cations. The mean bond length averages each kind of bond's median. The formation energy is from the elements' crystals and molecules, whose runs had their own cutoff and k-meshes, with no correction. The electrons' responses are plain r²SCAN's. The spectrum is of independent electrons on a finer mesh, with the empty bands raised by HSE06's shift. Tauc's line is fitted where α is 30,000 to 100,000 per cm, and no gap is given where it ends well below the cells' lowest transitions. The index is at 633 nm, from ε∞ in a finite field, with that spectrum's dispersion.", "check_against_measurements": {"summary": "Against measurements on dense films and bulk glasses of oxides and oxynitrides, this method's mean error, and its root-mean-square error in a change, were: density 1% low and 5% (45 cases); Young's modulus 18% low and 21% (29 cases); index 1% high and 3% (34 cases); dielectric constant κ 3% low and 37% (76 cases); Tauc gap 13% low and 23% (31 cases, and 1 with no value). Over amorphous materials of all sorts, they were 1% high and 2% for 50 bond lengths, and 1% high and 13% for 53 coordination numbers. No formation energy or thermal conductivity was compared.", "properties": {"density": {"bar": "met", "least_change_taken_as_resolved": "12%"}, "Young's modulus": {"bar": "missed, with an error in a change of 21% (23% among films), against a bar of 11% and 64% for predicting no change", "least_change_taken_as_resolved": "26%"}, "refractive index": {"bar": "missed, with an error in a change of 4.1% among films, against a bar of 3.5% and 19% for predicting no change", "least_change_taken_as_resolved": "7%"}, "dielectric constant κ": {"bar": "missed, with an error in a change of 37% (45% among films), against a bar of 15% and 90% for predicting no change", "least_change_taken_as_resolved": "45%"}, "Tauc gap": {"bar": "missed, with an error in a change of 23%, against a bar of 9% and 39% for predicting no change", "least_change_taken_as_resolved": "26%"}, "mean bond length": {"bar": "missed, with an error in a change of 2.7% among films, against a bar of 2% and 22% for predicting no change", "least_change_taken_as_resolved": "4%"}, "mean coordination number": {"bar": "missed, with an error in a change of 13% (15% among films), against a bar of 10% and 69% for predicting no change", "least_change_taken_as_resolved": "17%"}}}, "atoms_in_the_cell": {"Al": 6, "O": 67, "Si": 25, "Ti": 4}, "density_g_per_cm3": 2.37, "youngs_modulus_gpa": 70.077, "mean_coordination": 4.143, "mean_bond_length_angstrom": 1.679, "formation_energy_ev_per_atom": -3.022, "bulk_modulus_gpa": 35.933, "shear_modulus_gpa": 29.821, "failures": [], "structure_from_the_learned_potential": {"cubic_cell_side_angstrom": 11.489, "positions_angstrom": {"Al": [[10.524, 10.654, 4.88], [11.351, 4.194, 1.82], [1.086, 0.019, 6.192], [1.048, 4.252, 8.465], [1.111, 5.736, 10.853], [0.7, 8.321, 6.446]], "O": [[3.945, 2.858, 10.515], [5.468, 5.472, 3.524], [1.365, 0.265, 7.989], [5.053, 7.593, 11.283], [0.449, 5.056, 7.027], [1.417, 7.408, 10.951], [6.52, 4.007, 5.293], [7.913, 8.182, 7.164], [6.589, 11.159, 10.982], [9.569, 5.62, 7.654], [9.419, 7.471, 9.358], [9.811, 3.581, 6.002], [2.842, 0.654, 9.979], [11.327, 0.84, 5.185], [6.43, 7.401, 2.042], [3.825, 7.795, 2.098], [0.28, 7.286, 4.996], [10.393, 0.724, 7.897], [9.204, 11.055, 11.307], [10.966, 9.543, 3.642], [2.267, 4.909, 9.688], [9.796, 4.891, 1.426], [0.538, 2.667, 8.927], [1.892, 9.687, 9.69], [4.283, 7.725, 8.756], [0.15, 9.993, 6.151], [10.166, 7.191, 2.857], [2.63, 3.593, 7.598], [2.26, 9.509, 0.827], [2.604, 0.025, 5.423], [6.149, 6.341, 6.631], [9.122, 1.87, 4.159], [1.253, 7.85, 2.638], [8.0, 9.649, 9.365], [5.359, 9.741, 1.286], [4.364, 0.518, 3.522], [8.141, 1.404, 6.658], [6.823, 7.281, 9.392], [0.926, 3.418, 5.043], [6.988, 7.594, 4.586], [8.078, 5.647, 3.295], [2.856, 9.837, 3.403], [5.461, 8.837, 6.329], [6.677, 0.905, 4.612], [3.751, 10.541, 8.056], [4.027, 3.521, 4.944], [1.035, 4.81, 0.782], [11.359, 0.263, 1.286], [0.079, 2.566, 2.444], [6.501, 0.523, 2.003], [10.804, 4.797, 3.669], [11.333, 9.533, 11.306], [4.803, 4.339, 7.287], [11.469, 0.449, 10.246], [8.094, 0.77, 9.224], [11.385, 5.51, 9.518], [5.657, 2.798, 3.058], [11.45, 7.614, 7.81], [2.01, 1.837, 0.675], [2.637, 5.488, 5.691], [4.389, 0.665, 0.548], [8.847, 10.909, 5.077], [2.436, 8.45, 6.594], [9.342, 2.957, 8.483], [4.993, 5.416, 9.797], [1.808, 0.69, 3.012], [7.484, 4.239, 7.584]], "Si": [[6.723, 6.535, 3.376], [2.534, 8.758, 2.253], [0.156, 1.153, 8.831], [7.993, 11.002, 10.227], [2.53, 10.967, 8.975], [10.527, 6.565, 8.57], [1.353, 8.974, 11.062], [5.19, 8.131, 1.3], [8.058, 8.138, 8.806], [11.389, 8.013, 3.524], [5.802, 1.186, 3.304], [6.684, 7.799, 6.161], [2.926, 11.388, 3.862], [8.935, 1.445, 8.045], [0.961, 1.334, 1.828], [8.209, 0.891, 5.102], [5.292, 7.026, 9.804], [5.39, 3.96, 4.131], [9.101, 4.12, 7.375], [3.302, 1.536, 11.236], [10.81, 11.05, 11.434], [5.704, 11.245, 0.825], [3.413, 4.206, 6.289], [6.296, 4.758, 6.698], [9.613, 5.671, 2.811]], "Ti": [[3.855, 4.149, 9.25], [3.957, 8.845, 7.36], [0.816, 5.202, 5.348], [10.721, 2.687, 4.644]]}}, "structure_relaxed_by_dft": {"cubic_cell_side_angstrom": 11.424, "positions_angstrom": {"Al": [[10.449, 10.612, 4.853], [11.304, 4.159, 1.816], [1.075, 0.038, 6.167], [1.046, 4.224, 8.441], [1.136, 5.697, 10.816], [0.698, 8.29, 6.402]], "O": [[3.939, 2.852, 10.493], [5.399, 5.438, 3.49], [1.366, 0.266, 7.958], [4.979, 7.61, 11.171], [0.461, 5.028, 7.0], [1.466, 7.359, 10.902], [6.474, 3.963, 5.237], [7.896, 8.125, 7.076], [6.511, 11.049, 10.912], [9.527, 5.635, 7.601], [9.377, 7.47, 9.318], [9.779, 3.586, 5.96], [2.842, 0.647, 9.948], [11.259, 0.853, 5.15], [6.391, 7.319, 1.966], [3.784, 7.697, 2.084], [0.252, 7.256, 4.967], [10.335, 0.737, 7.865], [9.121, 10.947, 11.267], [10.876, 9.503, 3.608], [2.275, 4.891, 9.639], [9.76, 4.853, 1.363], [0.556, 2.646, 8.942], [1.89, 9.631, 9.632], [4.245, 7.663, 8.636], [0.136, 9.953, 6.12], [10.059, 7.148, 2.835], [2.608, 3.548, 7.564], [2.266, 9.474, 0.841], [2.606, 0.026, 5.426], [6.092, 6.309, 6.547], [9.059, 1.874, 4.135], [1.209, 7.785, 2.601], [7.95, 9.648, 9.231], [5.3, 9.678, 1.336], [4.354, 0.461, 3.492], [8.087, 1.433, 6.65], [6.783, 7.272, 9.311], [0.943, 3.409, 5.005], [6.972, 7.539, 4.507], [8.003, 5.553, 3.225], [2.829, 9.727, 3.437], [5.45, 8.82, 6.235], [6.613, 0.939, 4.621], [3.769, 10.494, 8.007], [3.978, 3.471, 4.903], [1.085, 4.777, 0.817], [11.264, 0.233, 1.32], [0.07, 2.536, 2.46], [6.511, 0.493, 2.007], [10.733, 4.759, 3.616], [11.268, 9.438, 11.271], [4.776, 4.301, 7.243], [11.393, 0.412, 10.217], [8.051, 0.83, 9.23], [11.325, 5.485, 9.493], [5.6, 2.769, 2.996], [0.005, 7.592, 7.79], [1.976, 1.823, 0.691], [2.635, 5.469, 5.667], [4.365, 0.672, 0.603], [8.775, 10.857, 5.076], [2.429, 8.431, 6.492], [9.32, 2.99, 8.456], [4.983, 5.387, 9.744], [1.797, 0.65, 3.017], [7.454, 4.236, 7.531]], "Si": [[6.67, 6.472, 3.312], [2.511, 8.683, 2.254], [0.163, 1.136, 8.817], [7.927, 10.95, 10.168], [2.543, 10.908, 8.927], [10.485, 6.556, 8.541], [1.367, 8.924, 11.009], [5.135, 8.072, 1.275], [8.023, 8.12, 8.722], [11.288, 7.97, 3.493], [5.772, 1.166, 3.282], [6.655, 7.759, 6.079], [2.919, 11.288, 3.865], [8.889, 1.48, 8.033], [0.945, 1.297, 1.844], [8.145, 0.908, 5.101], [5.252, 7.003, 9.712], [5.332, 3.92, 4.081], [9.071, 4.131, 7.328], [3.286, 1.531, 11.207], [10.726, 10.949, 11.4], [5.67, 11.166, 0.847], [3.387, 4.16, 6.255], [6.259, 4.729, 6.638], [9.535, 5.621, 2.749]], "Ti": [[3.855, 4.114, 9.205], [3.948, 8.818, 7.265], [0.823, 5.186, 5.317], [10.658, 2.686, 4.585]]}}, "run_times": ["melt and quench on the learned potential PET-MAD-S 1.6 (with VASP's single points, to correct its pressure), 6 runs (97 to 102 atoms): 5,922 to 8,909 s each on 4 vCPUs (AMD EPYC).", "r²SCAN+rVV10 relaxation in VASP, 6 runs (97 to 102 atoms): 276 to 1,656 s each on 16 vCPUs (AMD EPYC, Intel Xeon).", "r²SCAN response to a field in VASP, 4 runs (97 to 102 atoms): 1,218 to 3,539 s each on 16 vCPUs (AMD EPYC, Intel Xeon).", "r²SCAN response to a field in VASP (again, by damped steps, as the Born charges had missed their sum rule) (102 atoms): 2,314 s on 16 vCPUs (AMD EPYC).", "r²SCAN+rVV10 force constants in VASP, 4 runs (97 to 102 atoms): 697 to 1,202 s each on 16 vCPUs (AMD EPYC).", "r²SCAN+rVV10 elastic constants in VASP, 5 runs (97 to 102 atoms): 866 to 1,738 s each on 16 vCPUs (AMD EPYC, Intel Xeon).", "HSE06 levels in VASP, 4 runs (97 to 102 atoms): 119 to 188 s each on 16 vCPUs (AMD EPYC).", "r²SCAN optical spectrum in VASP, 4 runs (97 to 102 atoms): 369 to 1,292 s each on 16 vCPUs (AMD EPYC, Intel Xeon).", "r²SCAN+rVV10 elastic constants in VASP, with no result: 972 s on 16 vCPUs (AMD EPYC)."]}